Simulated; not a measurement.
{"material": "amorphous SiO₂/largely crystalline HfO₂ with an oxide layer of 75% Be and 25% Sr", "family": "dipole layers between amorphous silica and largely crystalline hafnia", "design": {"dopant": "Be", "codopant": "Sr", "share": 25}, "added_cations_1e14_per_cm2": {"Be": 5.44, "Sr": 1.81}, "method": "Learned potentials made this structure. NEP89 quenched the two films, and PET-MAD relaxed them, and then, with every mass set to 25 u, melted the middle of the stack at 5000 K, held it at 3200 K for 4.5 ps, cooled it to 1400 K in 9 ps and then to 100 K, and relaxed it. r²SCAN at 500 eV (PAW, Γ point, dipole correction) then relaxed it for up to 12 steps, towards 0.12 eV/Å. Atoms tagged 0 stayed where the potentials put them, and those tagged 2 moved as one body. The undoped stacks' and crystalline oxides' values were calculated beforehand in the DFT code, with the same PAW files. A threshold shift is the vacuum step of a blank, which is the same stack with a layer of HfO₂, less this stack's.", "check_against_measurements": "This method missed its check: for six elements, differences between mean shifts were 0.32 V off, where 0.25 was allowed and predicting no change gives 0.44. That supports a large change's direction, and not its size. The other quantities are unchecked. No measured shift was compared for Be. Measured with Sr alone, in other stacks: the most negative of five caps of unknown dose (Kirsch et al., Applied Physics Letters, 2008), whose shifts were 0.25 to 0.6 V in size (Sivasubramani et al., VLSI Symposium 2007).", "limits": "There is no silicon channel, gate metal or fixed charge, and the layer was put at the interface by hand. The potentials have no explicit long-range electrostatics. PET-MAD's energies favour large dipoles more than r²SCAN's do, so it probably exaggerates differences between layers. The slab's free faces can set its gap. The melt's height is fixed by an assumed volume for each oxide, which the added thickness mostly repeats.", "note": "This is one small glass. Its step scatters from glass to glass by 0.6 to 1.2 V, depending on the layer, so only the mean of many is a prediction. A state's shares are as the DFT code divides it among the atoms, and another division would give other shares.", "zero_of_the_shifts": "The blank only adds HfO₂ to HfO₂, which should shift nothing, yet its vacuum step lies 0.26 ± 0.05 V from that of the stack with no layer, for an unknown cause. So the zero of these shifts is unsure by about that much, and those from the blank were mostly more negative than the measured ones.", "threshold_shift_of_all_cells_V": {"mean": -0.321, "standard_error": 0.072, "cells": 128, "mean_from_the_stack_with_no_layer": -0.056}, "r2SCAN": {"vacuum_step_hafnia_less_silica_eV": -1.205, "slab_gap_eV": 4.116, "highest_filled_state_shares": {"O": 0.94, "Si": 0.04, "Hf": 0.0, "Be": 0.01, "Sr": 0.0}, "lowest_empty_state_shares": {"O": 0.52, "Si": 0.01, "Hf": 0.45, "Be": 0.01, "Sr": 0.01}, "threshold_shift_V": -0.418, "largest_force_left_eV_per_angstrom": 0.09, "dopants": {"Be": {"effective_coordination_number": 3.21, "oxygen_bond_angstrom": 1.576, "share_of_its_oxygens_on_Si": 0.53, "share_of_its_oxygens_on_Hf": 0.58}, "Sr": {"effective_coordination_number": 6.63, "oxygen_bond_angstrom": 2.642, "share_of_its_oxygens_on_Si": 0.69, "share_of_its_oxygens_on_Hf": 0.54}}, "Si_O_Si_bridges": 41, "oxygens_on_one_Si": 14, "O_O_bonds": 0}, "structure_from_the_learned_potentials": {"cell_angstrom": [10.5, 10.5, 28.0], "elements": "O Si O Si O O O Si Si Si Si O O O O O O O Si O O O O O O O O Si Si O O O Si Si Si Si O O O O O Si O Si Si O O Si O O O Si Si Si O O Si O O O O O O O O O O Si Si O O Si O O O O Hf O Hf O Hf O O O O O O O Hf O O O O Hf O Hf Hf Hf Hf Hf O O O O O O O O Hf Hf O O O O O O O O Hf Hf O O Hf O Hf O O Hf O Hf O Hf O O Hf O Hf O Hf Hf O Hf O O O O Be Be Be Be Be O O O O Sr O Be Sr O", "tags": "1110001101110111100011001101110100101100111100011110000000010000010000011221121111111212211212212211222212111121112221121222222221121121221211221111111111111111", "positions_angstrom": [[9.101, 4.834, 12.649], [0.769, 1.757, 14.276], [6.247, 2.909, 9.493], [8.991, 2.382, 6.478], [5.299, 9.043, 7.377], [9.316, 6.219, 5.392], [1.48, 0.936, 13.033], [8.29, 0.757, 11.902], [4.609, 7.704, 7.96], [2.151, 3.642, 11.198], [5.773, 9.679, 13.006], [1.763, 0.023, 10.522], [9.418, 9.768, 7.739], [1.054, 8.834, 12.385], [7.013, 5.484, 9.89], [2.985, 4.444, 12.369], [4.471, 4.923, 9.678], [3.86, 3.095, 8.265], [1.38, 1.75, 6.837], [6.755, 5.609, 5.384], [2.9, 2.253, 10.711], [4.564, 7.835, 9.516], [10.026, 8.776, 5.391], [5.055, 3.831, 6.125], [7.912, 1.832, 13.001], [8.065, 1.269, 10.405], [8.08, 2.36, 7.832], [3.726, 5.852, 12.862], [10.146, 4.954, 11.442], [0.569, 6.332, 11.685], [10.437, 7.407, 7.59], [9.815, 0.166, 11.836], [5.292, 5.45, 6.058], [2.692, 6.386, 6.409], [2.686, 1.015, 9.583], [8.342, 5.941, 9.018], [4.52, 6.704, 11.782], [9.522, 5.35, 9.971], [0.071, 2.704, 6.75], [8.96, 0.892, 5.773], [1.974, 4.524, 9.852], [0.918, 10.48, 11.885], [0.552, 3.592, 11.474], [10.433, 7.806, 11.554], [9.948, 10.167, 6.241], [8.339, 5.241, 7.577], [8.464, 3.611, 5.559], [7.259, 1.727, 9.073], [9.044, 7.882, 12.34], [9.852, 0.954, 14.653], [7.432, 9.886, 12.5], [4.161, 2.634, 6.743], [5.199, 0.071, 7.892], [8.218, 5.172, 5.958], [0.951, 0.298, 6.239], [2.693, 2.35, 6.071], [10.4, 7.28, 5.959], [2.547, 5.174, 7.502], [3.906, 0.121, 8.87], [10.345, 8.444, 10.05], [8.208, 7.57, 8.858], [5.4, 6.366, 7.425], [3.919, 6.022, 5.375], [6.625, 0.3, 8.6], [1.715, 1.569, 8.4], [4.88, 9.378, 11.73], [4.995, 1.237, 6.766], [9.597, 8.398, 8.589], [3.162, 4.442, 8.83], [3.12, 7.67, 7.303], [1.366, 6.71, 5.557], [5.876, 4.32, 10.24], [4.72, 5.622, 14.152], [1.872, 9.69, 22.621], [1.873, 6.193, 22.625], [5.735, 6.871, 16.456], [4.954, 7.992, 18.097], [1.87, 2.69, 22.622], [9.428, 4.335, 14.767], [3.19, 7.847, 17.25], [4.808, 4.264, 18.267], [0.3, 3.234, 13.908], [3.217, 3.008, 18.015], [5.347, 6.161, 18.913], [2.742, 6.956, 13.63], [4.277, 4.443, 20.612], [8.137, 8.738, 17.506], [9.527, 4.448, 20.611], [3.023, 7.941, 22.197], [2.572, 9.054, 14.825], [1.941, 1.947, 15.37], [9.53, 7.94, 20.612], [8.529, 0.968, 17.909], [3.019, 0.941, 22.194], [6.798, 0.943, 20.808], [9.753, 7.845, 18.473], [0.437, 9.691, 21.092], [5.688, 6.192, 21.096], [7.692, 7.248, 16.101], [9.126, 10.204, 16.349], [9.524, 0.947, 20.609], [1.552, 4.443, 20.807], [9.563, 9.695, 22.56], [9.561, 2.695, 22.562], [5.709, 3.871, 16.622], [9.565, 6.192, 22.567], [8.008, 3.699, 18.199], [5.7, 2.609, 18.965], [4.44, 0.998, 18.457], [9.739, 4.485, 18.379], [6.802, 4.444, 20.806], [10.346, 9.752, 19.049], [0.326, 2.752, 18.916], [0.3, 6.19, 19.002], [4.273, 0.942, 20.612], [7.124, 6.192, 22.625], [4.314, 9.693, 22.569], [0.479, 0.436, 16.825], [7.15, 2.36, 17.055], [8.269, 0.943, 22.193], [0.217, 8.37, 16.752], [4.314, 6.19, 22.565], [8.273, 7.942, 22.196], [1.557, 7.942, 20.806], [3.02, 4.44, 22.196], [7.121, 2.694, 22.623], [6.804, 7.941, 20.808], [5.684, 2.694, 21.095], [7.123, 9.691, 22.622], [1.892, 9.393, 16.677], [8.761, 6.252, 17.479], [5.685, 9.691, 21.096], [5.388, 9.764, 18.948], [7.482, 0.674, 15.572], [0.434, 2.693, 21.092], [5.888, 4.12, 11.829], [8.271, 4.443, 22.195], [1.548, 0.942, 20.805], [1.466, 2.2, 17.309], [0.436, 6.193, 21.096], [5.152, 9.231, 16.228], [4.397, 7.657, 15.082], [4.279, 7.948, 20.614], [4.311, 2.692, 22.564], [8.033, 3.042, 15.246], [5.879, 8.235, 13.838], [8.323, 1.585, 14.488], [4.592, 8.029, 10.973], [8.443, 8.85, 13.36], [2.045, 8.303, 13.585], [5.767, 0.111, 15.635], [8.531, 8.754, 14.878], [5.384, 0.356, 14.031], [0.041, 3.935, 16.556], [5.394, 1.236, 16.739], [5.512, 3.027, 13.945], [2.679, 0.395, 17.845], [9.446, 0.56, 19.082], [6.99, 6.196, 12.508], [8.198, 5.933, 14.761]]}, "structure_after_r2SCAN": {"cell_angstrom": [10.5, 10.5, 28.0], "elements": "O Si O Si O O O Si Si Si Si O O O O O O O Si O O O O O O O O Si Si O O O Si Si Si Si O O O O O Si O Si Si O O Si O O O Si Si Si O O Si O O O O O O O O O O Si Si O O Si O O O O Hf O Hf O Hf O O O O O O O Hf O O O O Hf O Hf Hf Hf Hf Hf O O O O O O O O Hf Hf O O O O O O O O Hf Hf O O Hf O Hf O O Hf O Hf O Hf O O Hf O Hf O Hf Hf O Hf O O O O Be Be Be Be Be O O O O Sr O Be Sr O", "tags": "1110001101110111100011001101110100101100111100011110000000010000010000011221121111111212211212212211222212111121112221121222222221121121221211221111111111111111", "positions_angstrom": [[9.096, 4.813, 12.587], [0.812, 1.742, 14.167], [6.244, 2.889, 9.498], [8.991, 2.382, 6.478], [5.299, 9.043, 7.377], [9.316, 6.219, 5.392], [1.514, 0.903, 12.935], [8.313, 0.721, 11.839], [4.609, 7.704, 7.96], [2.124, 3.599, 11.177], [5.791, 9.658, 12.93], [1.759, -0.037, 10.461], [9.418, 9.768, 7.739], [1.065, 8.787, 12.348], [7.021, 5.466, 9.888], [2.94, 4.392, 12.366], [4.48, 4.925, 9.657], [3.86, 3.095, 8.265], [1.38, 1.75, 6.837], [6.755, 5.609, 5.384], [2.885, 2.219, 10.698], [4.567, 7.814, 9.511], [10.026, 8.776, 5.391], [5.055, 3.831, 6.125], [7.939, 1.802, 12.926], [8.125, 1.258, 10.348], [8.08, 2.36, 7.832], [3.646, 5.817, 12.859], [10.145, 4.924, 11.391], [0.592, 6.282, 11.649], [10.437, 7.407, 7.59], [9.823, 0.093, 11.787], [5.292, 5.45, 6.058], [2.692, 6.386, 6.409], [2.68, 0.99, 9.57], [8.342, 5.941, 9.018], [4.398, 6.71, 11.783], [9.542, 5.345, 9.925], [0.071, 2.704, 6.75], [8.96, 0.892, 5.773], [1.983, 4.517, 9.854], [0.925, 10.421, 11.826], [0.517, 3.54, 11.388], [10.45, 7.755, 11.518], [9.948, 10.167, 6.241], [8.339, 5.241, 7.577], [8.464, 3.611, 5.559], [7.264, 1.722, 9.063], [9.048, 7.822, 12.274], [9.906, 0.926, 14.536], [7.443, 9.85, 12.41], [4.161, 2.634, 6.743], [5.199, 0.071, 7.892], [8.218, 5.172, 5.958], [0.951, 0.298, 6.239], [2.693, 2.35, 6.071], [10.4, 7.28, 5.959], [2.547, 5.174, 7.502], [3.906, 0.121, 8.87], [10.373, 8.418, 10.027], [8.208, 7.57, 8.858], [5.4, 6.366, 7.425], [3.919, 6.022, 5.375], [6.625, 0.3, 8.6], [1.715, 1.569, 8.4], [4.864, 9.37, 11.678], [4.995, 1.237, 6.766], [9.597, 8.398, 8.589], [3.162, 4.442, 8.83], [3.12, 7.67, 7.303], [1.366, 6.71, 5.557], [5.873, 4.308, 10.224], [4.689, 5.609, 14.114], [2.005, 9.696, 22.461], [2.006, 6.198, 22.465], [5.771, 6.87, 16.361], [5.0, 8.002, 18.004], [2.003, 2.695, 22.461], [9.485, 4.334, 14.684], [3.238, 7.852, 17.146], [4.928, 4.276, 18.108], [0.324, 3.212, 13.802], [3.335, 3.028, 17.849], [5.461, 6.167, 18.78], [2.638, 6.873, 13.66], [4.41, 4.448, 20.451], [8.221, 8.724, 17.401], [9.659, 4.453, 20.45], [3.156, 7.946, 22.036], [2.638, 9.064, 14.719], [2.023, 1.961, 15.218], [9.663, 7.946, 20.452], [8.645, 0.964, 17.787], [3.152, 0.946, 22.034], [6.931, 0.948, 20.648], [9.857, 7.837, 18.317], [0.57, 9.696, 20.932], [5.82, 6.197, 20.936], [7.732, 7.239, 16.002], [9.208, 10.185, 16.23], [9.656, 0.952, 20.449], [1.685, 4.448, 20.647], [9.696, 9.7, 22.4], [9.694, 2.7, 22.401], [5.816, 3.864, 16.468], [9.698, 6.198, 22.407], [8.112, 3.712, 18.045], [5.816, 2.609, 18.806], [4.529, 1.013, 18.308], [9.843, 4.494, 18.238], [6.935, 4.449, 20.645], [10.498, 9.754, 18.876], [0.433, 2.748, 18.767], [0.426, 6.196, 18.842], [4.406, 0.947, 20.451], [7.257, 6.197, 22.464], [4.447, 9.698, 22.409], [0.562, 0.462, 16.674], [7.254, 2.338, 16.947], [8.402, 0.948, 22.033], [0.291, 8.388, 16.588], [4.447, 6.195, 22.404], [8.406, 7.947, 22.035], [1.69, 7.947, 20.645], [3.152, 4.445, 22.035], [7.254, 2.7, 22.462], [6.937, 7.946, 20.647], [5.816, 2.699, 20.935], [7.256, 9.696, 22.462], [1.963, 9.425, 16.562], [8.862, 6.246, 17.352], [5.818, 9.696, 20.936], [5.483, 9.783, 18.801], [7.549, 0.63, 15.463], [0.567, 2.698, 20.932], [5.857, 4.118, 11.811], [8.404, 4.448, 22.035], [1.681, 0.947, 20.644], [1.573, 2.226, 17.16], [0.569, 6.198, 20.935], [5.197, 9.229, 16.13], [4.404, 7.64, 15.016], [4.412, 7.953, 20.454], [4.444, 2.697, 22.404], [8.142, 3.001, 15.158], [5.901, 8.216, 13.759], [8.379, 1.559, 14.396], [4.542, 8.015, 10.965], [8.453, 8.817, 13.262], [2.045, 8.261, 13.549], [5.831, 0.093, 15.53], [8.579, 8.717, 14.772], [5.422, 0.339, 13.95], [0.161, 3.95, 16.43], [5.471, 1.244, 16.592], [5.476, 2.992, 13.924], [2.761, 0.43, 17.712], [9.611, 0.571, 18.926], [6.958, 6.152, 12.498], [8.182, 5.884, 14.695]]}, "run_times": ["melt and quench of 2 cells with the learned potential PET-MAD, 64 runs (160 atoms): 2,404 to 5,234 s each on 4 vCPUs (AMD EPYC, Intel Xeon).", "r²SCAN relaxation, 128 runs (160 atoms): 104 to 851 s each on 16 vCPUs (AMD EPYC, Intel Xeon).", "HSE06 single point, 4 runs (160 atoms): 372 to 573 s each on 16 vCPUs (AMD EPYC, Intel Xeon)."]}